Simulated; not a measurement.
{"formula": "CsS3", "space_group": "P-1", "property": "Seebeck coefficient against doping and temperature", "of": {"carriers": "electrons"}, "method": {"name": "Boltzmann equation at a constant relaxation time, on HSE06's bands with spin–orbit coupling, as our own script fitted them to its levels and r²SCAN's", "program": "The DFT code and BoltzTraP2 26.3.1", "known_error": "In our only tests with gaps over 1 eV in r²SCAN, on three oxides and TiCoSb, whose gaps reach 2.2 eV, it fell short of all 14 measured coefficients, typically by a third. Our checks add no k-points between the lines that a note describes, so a value can occasionally be off by several times what they show, above all where many bands cross near an edge, as in a supercell."}, "notes": ["Each mass is that of one parabolic band with as many electrons and the same conductivity or Seebeck coefficient.", "The values without an axis are for grains of all orientations side by side. In so low a symmetry the axes are the conductivity's principal ones, which are found anew at each doping and temperature.", "While one sign of carrier conducts, the coefficient depends on how the relaxation time changes with energy, and not on its length. The second set of values has scattering in proportion to the density of states, which in doped crystals missed measurements by more, nearly always falling short, and sometimes had the wrong sign.", "The highest power factor is sought among the dopings of 10¹⁷ to 10²¹ per cm³ that give the coefficient the carriers' own sign, and leave the Fermi level within 0.5 eV of the gap.", "Doping only moves the Fermi level in the static crystal's bands, which is crude at 10²¹ per cm³. Phonon drag and polarons are left out, and whether the crystal can be so doped or so heated isn't calculated.", "The remaining notes are on the crystal's structure and ground state.", "The gap in r²SCAN+rVV10 is typically 20 to 30% too narrow, by our tests."], "structure": {"cell": {"a": 4.598, "b": 9.148, "c": 11.563, "alpha": 85.32, "beta": 84.54, "gamma": 89.32}, "sites": [["Cs", "2i", 0.0491, 0.3292, 0.403], ["Cs", "2i", 0.1024, 0.6957, 0.1128], ["S", "2i", 0.2015, 0.0097, 0.7082], ["S", "2i", 0.3598, 0.213, 0.133], ["S", "2i", 0.3604, 0.9677, 0.8712], ["S", "2i", 0.4163, 0.6078, 0.8322], ["S", "2i", 0.4702, 0.3479, 0.6468], ["S", "2i", 0.495, 0.1365, 0.5994]], "relaxed_in": "r²SCAN+rVV10", "starting_structure": "a measured one from the Crystallography Open Database"}, "values": {"net_doping_per_cm3": [1e+18, 1e+19, 1e+20, 1e+21], "seebeck_coefficient_microvolt_per_K": {"300 K": [-585, -388, -196, -29], "600 K": [-656, -458, -261, -87], "900 K": [-706, -508, -311, -132]}, "seebeck_coefficient_with_scattering_by_density_of_states_microvolt_per_K": {"300 K": [-531, -335, -154, -27], "600 K": [-622, -424, -230, -51], "900 K": [-668, -470, -273, -88]}, "seebeck_coefficient_by_axis_microvolt_per_K": {"best conducting": {"300 K": [-594, -396, -205, -35], "600 K": [-661, -463, -266, -75], "900 K": [-697, -499, -301, -107]}, "second": {"300 K": [-572, -373, -176, 42], "600 K": [-627, -429, -231, -81], "900 K": [-696, -498, -303, -162]}, "third": {"300 K": [-547, -351, -174, -108], "600 K": [-726, -529, -343, -205], "900 K": [-817, -619, -424, -236]}}, "conductivity_over_relaxation_time_1e18_per_ohm_m_s": {"300 K": [0.013, 0.13, 1.2, 6.7], "600 K": [0.0092, 0.092, 0.88, 6.0], "900 K": [0.0071, 0.071, 0.69, 5.4]}, "conductivity_over_relaxation_time_by_axis_1e18_per_ohm_m_s": {"best conducting": {"300 K": [0.026, 0.26, 2.5, 17], "600 K": [0.02, 0.2, 1.9, 14], "900 K": [0.015, 0.15, 1.5, 11]}, "second": {"300 K": [0.011, 0.11, 1.0, 2.5], "600 K": [0.0066, 0.065, 0.6, 2.8], "900 K": [0.0046, 0.046, 0.43, 3.0]}, "third": {"300 K": [0.0017, 0.017, 0.13, 1.0], "600 K": [0.0013, 0.013, 0.13, 1.5], "900 K": [0.0016, 0.016, 0.16, 1.9]}}, "fermi_level_above_the_conduction_band_bottom_eV": {"300 K": [-0.12, -0.05, 0.01, 0.14], "600 K": [-0.29, -0.17, -0.05, 0.13], "900 K": [-0.49, -0.31, -0.12, 0.1]}, "conductivity_mass_in_electron_masses": {"300 K": [2.2, 2.2, 2.3, 4.2], "600 K": [3.1, 3.1, 3.2, 4.7], "900 K": [4.0, 4.0, 4.1, 5.2]}, "seebeck_mass_in_electron_masses": {"300 K": [2.0, 2.0, 2.0, 0.96], "600 K": [1.8, 1.8, 1.7, 1.5], "900 K": [1.7, 1.7, 1.7, 1.7]}, "highest_power_factor_over_relaxation_time_1e10_W_per_m_K2_s": {"300 K": 4.7, "600 K": 7.0, "900 K": 10}, "doping_at_that_power_factor_per_cm3": {"300 K": 1e+20, "600 K": 3e+20, "900 K": 5e+20}, "seebeck_coefficient_at_that_power_factor_microvolt_per_K": {"300 K": -174, "600 K": -185, "900 K": -174}, "gap_of_these_bands_eV": 2.51}, "ground_state": {"method": "r²SCAN+rVV10", "program": "dft", "energy_above_hull_meV_per_atom": 0, "magnetic_order": "none"}, "notes_on_the_results": {"notes": ["The bands are r²SCAN's, corrected by a fit to HSE06's own levels at 38 k-points. Near the edges the fit misses a point that is left out of it by about 5 meV, on average.", "The bands have a gap of 2.51 eV, against a gap of 1.80 eV in r²SCAN with spin–orbit coupling.", "Within 0.3 eV of their bottom, the conduction bands have minima at the zone-boundary point k = (0, 0.5, 0) (one valley) and at the zone-boundary point k = (0, 0, 0.5) (one valley, 0.21 eV higher). Here k is in the reciprocal axes of the conventional cell. Valleys with a barrier of under 15 meV between them count as one. Where two bands cross, the interpolation can make the crossing look like a valley.", "The sums count the calculated bands' states within 1.2 eV of the band edges, with BoltzTraP2's limit on the Fermi function's argument (fd._FD_XMAX) set to 60. For the second set, our script finds the mean squared velocity at each energy in bins of 0.005 meV, on up to eight randomly shifted k-meshes.", "BoltzTraP2 interpolated the bands from 556 k-points that symmetry leaves distinct, and misses further points near the edges by about 1 meV. The crystal's lattice planes lie up to 11.5 Å apart, so each k-point near a band edge was put on a line of 12 across the zone, at right angles to those planes. As a check, the sums were repeated with lines of half as many, and with a Fourier series that is smoother from one line to the next, each time with other random shifts. That changes the given tables of Seebeck coefficients and conductivities by 3% or less, with a coefficient's size taken as at least 86 μV/K and at most 500."]}, "run_times": {"this_property": ["r²SCAN single point (16 atoms, 20 k-points): 10 s on 4 vCPUs (AMD EPYC).", "r²SCAN single point (16 atoms, 84 k-points): 10 s on 16 vCPUs (AMD EPYC).", "r²SCAN single point with band energies, 2 runs (16 atoms, 20 k-points): 10 s (bands at 30 k-points) and 15 s (bands at 98 k-points) on 16 vCPUs (AMD EPYC).", "r²SCAN single point with band energies (16 atoms, 20 k-points, bands at 15 k-points): 15 s on 4 vCPUs (AMD EPYC).", "r²SCAN+SOC single point with band energies, 5 runs (16 atoms, 20 k-points): from 12 s (bands at 4 k-points) to 88 s (bands at 96 k-points) on 16 vCPUs (AMD EPYC), summing to 3.8 min.", "Gaussian-process model of a hybrid's correction to the bands, 3 runs: 1 to 2 s each on 4 vCPUs (AMD EPYC), summing to 4 s.", "HSE06+SOC single point with band energies, 2 runs (16 atoms, 8 k-points, light settings): 2.6 min (bands at 14 k-points) and 2.9 min (bands at 18 k-points) on 16 vCPUs (AMD EPYC).", "r²SCAN+SOC single point with band energies, 3 runs (16 atoms, 20 k-points): from 73 s (bands at 122 k-points) to 2.2 min (bands at 123 k-points) on 16 vCPUs (Intel Xeon), summing to 5.1 min.", "BoltzTraP2, band interpolation and Boltzmann transport, 3 runs (16 atoms, 12 bands): from 17 s (280 irreducible k-points) to 29 s (556 irreducible k-points) on 4 vCPUs (AMD EPYC), summing to 73 s.", "BoltzTraP2, band interpolation and search for valleys (16 atoms, 12 bands, 194 irreducible k-points): 5 s on 4 vCPUs (AMD EPYC).", "Together these used 4.1 vCPU-hours."]}}